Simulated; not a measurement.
{"formula": "Ba3LaTc2O9", "space_group": "P6_3/mmc", "property": "relaxed structure and formation energy", "method": {"name": "r²SCAN", "program": "dft", "known_error": "On oxides and halides in our tests, it missed measured formation enthalpies by 0.07 eV per atom and volumes by 1% on average. Its competing phases and elements may have used any of our builds. Put on one zero, their energies agreed within 0.13 meV per atom in nine of ten, but about one magnetic run in fifty ended in another state."}, "notes": ["A learned potential took the relaxation's first steps, and DFT finished it. No distortion of lower symmetry was looked for, except any that an order of spins or orbitals brings, so the crystal may be unstable against one.", "The hull is built from a list of measured and predicted phases of these elements, in the same method. Most of those were relaxed by a learned potential and then loosely by DFT, which in a few left the potential's cell as it was.", "In our tests the cohesive energies of 22 transition metals missed by 0.4 eV per atom on average, and a compound carries its elements' errors in proportion.", "The density takes Tc's mass number as 98.", "The states at the Fermi level are averaged over about 0.1 eV.", "A label such as Ba1 counts that element's sites, in the structure's order.", "The formation energy is relative to bcc Ba, double hcp La, hcp Tc and O₂ molecules.", "Our list of phases has no other structure of this formula, so none was compared.", "Technetium has no stable isotope, so this crystal is radioactive.", "Without a U, r²SCAN can turn an insulating oxide or halide with moments into a metal.", "r²SCAN can give a metal moments that are too large, or that the real one lacks, and can choose the wrong order."], "caution": "Some of these results are doubtful; see the notes after them.", "structure": {"cell": {"a": 5.987, "c": 15.012}, "sites": [["Ba", "2b", 0, 0, 0.25], ["Ba", "4f", "1/3", "2/3", 0.1116], ["La", "2a", 0, 0, 0], ["Tc", "4f", "1/3", "2/3", 0.6675], ["O", "6h", 0.5072, 0.0144, 0.25], ["O", "12k", 0.178, 0.356, 0.5975]], "relaxed_in": "r²SCAN", "before_relaxation": {"source": "a guess, made by putting other elements into another crystal's structure, and relaxing or resizing it with learned potentials", "space_group": "P6_3/mmc", "cell": {"a": 6.003, "c": 14.627}, "sites": [["Ba", "2b", 0, 0, 0.25], ["Ba", "4f", "1/3", "2/3", 0.109], ["La", "2a", 0, 0, 0], ["Tc", "4f", "1/3", "2/3", 0.671], ["O", "6h", 0.5023, 0.0046, 0.25], ["O", "12k", 0.1784, 0.3568, 0.5989]]}}, "values": {"formation_energy_eV_per_atom": -2.661, "energy_above_hull_meV_per_atom": 18, "cohesive_energy_eV_per_atom": 5.87, "band_gap_eV": 0.0, "states_at_fermi_level_per_eV_per_atom": 0.44, "unenhanced_sommerfeld_coefficient_mJ_per_K2_per_mol_of_atoms": 1.03, "density_g_per_cm3": 6.35, "volume_Å3_per_atom": 15.53, "magnetic_order": "antiferromagnetic", "kind_of_order_is_decided_in_this_method": true, "net_moment_μB_per_formula_unit": 0.0, "dimensions_of_bonding": 3, "is_polar": false, "nearest_neighbours_Å": {"Tc–O": 1.92, "La–O": 2.36, "Ba–O": 2.75}, "neighbours": {"Ba1": "12 O (6 at 2.94 and 6 at 2.99 Å) [BaO₁₂ anticuboctahedron]", "Ba2": "12 O (3 at 2.75, 6 at 3.00 and 3 at 3.53 Å) [BaO₁₂ cuboctahedron]", "La": "6 O at 2.36 Å [LaO₆ octahedron, angles 85 to 95°]", "Tc": "6 O (3 at 1.92 and 3 at 2.07 Å) and 1 Tc at 2.48 Å [TcO₆ octahedron]", "O1": "2 Tc at 2.07 Å (74° apart) and 4 Ba (2 at 2.75 and 2 at 2.99 Å)", "O2": "1 Tc at 1.92 Å, 1 La at 2.36 Å and 4 Ba (1 at 2.94, 2 at 3.00 and 1 at 3.53 Å)"}, "shortest_distances_of_other_pairs_Å": {"Ba–Tc": 3.56, "Ba–La": 3.75}, "lowest_mixture_of_other_formulas": [{"formula": "Ba3Tc2O7", "space_group": "I4/mmm", "share_of_atoms": 0.4, "formation_energy_eV_per_atom": -2.512, "structure_is_from": "Alexandria"}, {"formula": "Ba2TcO5", "space_group": "Pnma", "share_of_atoms": 0.267, "formation_energy_eV_per_atom": -2.466, "structure_is_by_analogy": true}, {"formula": "La2O3", "space_group": "P-3m1", "share_of_atoms": 0.167, "formation_energy_eV_per_atom": -3.683, "structure_is_from": "the Materials Project"}, {"formula": "BaTcO3", "space_group": "P6_3/mmc", "share_of_atoms": 0.167, "formation_energy_eV_per_atom": -2.416, "structure_is_from": "the Materials Project"}], "energy_above_that_mixture_meV_per_atom": 18}, "notes_on_the_results": {"notes": ["Through its 12 O, Ba1 shares faces with 6 Ba, 2 La and 6 Tc, and corners with 12 Ba. Through its 12 O, Ba2 shares faces with 7 Ba, 3 La and 4 Tc, and corners with 9 Ba and 3 Tc. Through its 6 O, La shares faces with 8 Ba, and corners with 6 Tc. Through its 6 O, Tc shares faces with 7 Ba and 1 Tc, and corners with 3 Ba and 3 La.", "The relaxed crystal is itself among the listed phases, one built by analogy with a form of Ba₃LaIr₂O₉.", "The Tc ions lie on a symmetry axis and, by a rough count from the net moment, may have their d level partly filled. Uniform strains that split it led to no clearly lower state, but no run started from a Jahn–Teller distortion that alternates from ion to ion. So r²SCAN could have missed a gap that needs such a distortion, or an order of the orbitals or charges.", "Its Fermi level lies about 0.2 eV below a gap of about 1.0 eV, with 2 holes between them for every 30 atoms."]}, "run_times": {"relaxation_and_ground_state": ["The learned potential PET-MAD, first guess at the structure, which DFT may not use (30 atoms): 18 s on 4 vCPUs (AMD EPYC).", "r²SCAN single point, 5 runs (30 atoms): from 32 s (50 k-points, light settings) to 72 s (50 k-points, spin-polarised, light settings) on 4 vCPUs (Intel Xeon), summing to 4.8 min.", "r²SCAN single point, 17 runs (spin-polarised): from 6 s (30 atoms, 50 k-points, light settings) to 3.5 min (60 atoms, 200 k-points) on 16 vCPUs, summing to 13 min.", "r²SCAN relaxation, 3 runs (spin-polarised): from 64 s (30 atoms, 147 k-points, 6 steps) to 1.8 min (30 atoms, 108 k-points, 7 steps) on 16 vCPUs (Intel Xeon), summing to 4.2 min.", "r²SCAN single point with band energies (30 atoms, 400 k-points, bands at 99 k-points, spin-polarised): 90 s on 16 vCPUs (Intel Xeon).", "Together these used 5.3 vCPU-hours."]}}